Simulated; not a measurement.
{"formula": "Na2Ga2GeS6", "space_group": "Fdd2", "property": "piezoelectric response", "method": {"name": "r²SCAN, from the Berry phases and stresses of strained cells, the Born charges and the vibrations at Γ, at 0 K", "program": "dft", "known_error": "In our tests of r²SCAN on three crystals like wurtzite, d₃₃ was 2 to 20% from the measured one, and a soft crystal's coefficients, or those whose electrons' and atoms' parts largely cancel, can be much further off."}, "notes": ["The coefficients are the independent ones of one domain, in Voigt's notation, with x along a and y in the plane of a and b. e is for a held strain, and d for a free crystal. Both change sign in the inverted crystal.", "The remaining notes are on the crystal's structure and ground state.", "The gap in r²SCAN is typically 20 to 30% too narrow, by our tests."], "caution": "Some of these results are doubtful; see the notes after them.", "values": {"largest_longitudinal_e_C_per_m2": 0.54, "largest_longitudinal_d_pC_per_N": null, "largest_shear_d_pC_per_N": null, "size_of_hydrostatic_d_pC_per_N": 0.5, "largest_longitudinal_g_mV_m_per_N": null, "largest_thickness_coupling_k2_percent": null, "largest_shear_thickness_coupling_k2_percent": null, "largest_clamped_film_e31f_C_per_m2": null, "largest_harvesting_figure_GPa": null, "e_C_per_m2": {"e15": 0.16, "e24": -0.65, "e31": 0.04, "e32": -0.15, "e33": 0.1}, "d_pC_per_N": null, "elastic_constants_GPa": {"C11": 64.5, "C12": 20.0, "C13": 28.6, "C22": 51.7, "C23": 13.8, "C33": 34.2, "C44": 2.5, "C55": 17.3, "C66": 11.7}}, "structure": {"cell": {"a": 12.588, "b": 22.667, "c": 7.322}, "sites": [["Na", "16b", 0.0834, 0.2049, 0], ["Ga", "16b", 0.1092, 0.1171, 0.538], ["Ge", "8a", 0, 0, 0.2536], ["S", "16b", 0.0502, 0.4251, 0.5806], ["S", "16b", 0.0643, 0.3612, 0.0689], ["S", "16b", 0.1109, 0.2735, 0.6763]], "relaxed_in": "r²SCAN", "starting_structure": "a measured one from the Crystallography Open Database"}, "ground_state": {"method": "r²SCAN", "program": "dft", "energy_above_hull_meV_per_atom": 0, "magnetic_order": "none"}, "notes_on_the_results": {"notes": ["Strain coefficients, for a free crystal, as calculated but too unsure to count: d₁₅ = 9.2, d₂₄ = −263, d₃₁ = −0.4, d₃₂ = −4.0 and d₃₃ = 4.8 pC/N.", "The longitudinal e is largest in size along (x, y, z) = (0.00, 0.83, 0.56), at −0.54 C/m². Of that, +0.27 comes from the electrons with the atoms held, and −0.81 from the atoms' shifts.", "The coupling k² of a plate's longitudinal thickness vibration is too unsure to count as a result, since a strain or a vibration is so soft that a small error in its stiffness would change it by more than a quarter. A shear thickness vibration's k² is too unsure to count as a result, since a small error in the forces would change it by more than a quarter.", "A clamped film's transverse coefficient e₃₁,f is too unsure to count as a result, since a small error in the forces would change it by more than a quarter.", "The strain coefficients d are too unsure to count one by one, since together they would change by more than a quarter with C₁₁, C₂₂, … C₆₆ each 1 GPa stiffer and the vibrations stiffer by their likely error. Most of that change comes from the vibrations, the lowest of which is at 38 cm⁻¹. So stiffened, the largest longitudinal d would be 37.7 pC/N, a plate's largest voltage coefficient g would be 338 mV m/N and the largest shear coefficient would be 96.2 pC/N. The hydrostatic coefficient, which is the polarisation that an equal pressure on all sides gives, is less sensitive, and is 0.5 pC/N in size. For a field along the polar axis, in whichever sense gives the larger result, the least of the three principal strain coefficients is −4.0 pC/N.", "Those oversensitive figures came out as follows: the longitudinal k² 8.7%, the shear k² 64.1%, e₃₁,f 1.31 C/m², e₃₁,f²/ε 11.2 GPa, the largest longitudinal d 101.8 pC/N, a plate's largest g 573.1 mV m/N and the largest shear coefficient 263.0 pC/N."]}, "run_times": {"this_property": ["r²SCAN DFPT Γ-point phonons, permittivity and Born charges with their ground state (22 atoms, 21 k-points, further k-points of its own for the field's response): 5.7 min on 4 vCPUs (AMD EPYC).", "r²SCAN single point with Berry-phase polarisation (22 atoms, 4×4×4 k-mesh): 36 s on 4 vCPUs (AMD EPYC).", "r²SCAN single point with Berry-phase polarisation, 6 runs (22 atoms, 4×4×4 k-mesh): 10 to 17 s each on 16 vCPUs (AMD EPYC), summing to 89 s.", "Together these used 49 vCPU-minutes."]}}